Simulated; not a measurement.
{"formula": "VTe2", "space_group": "P6_3/mmc", "property": "magnetic ground state among collinear orders", "method": {"name": "r²SCAN+rVV10", "program": "dft", "known_error": "On metals of V to Ni other than oxides and halides in our tests, it told rightly whether a magnet has a net moment or is an antiferromagnet in 82 of 96, made strong magnets' net moments 14% too large on average, and gave moments to 13 of 22 that have no magnetic order. Its competing phases and elements may have used any of our builds. Put on one zero, their energies agreed within 0.13 meV per atom in nine of ten, but about one magnetic run in fifty ended in another state."}, "notes": ["The moments are spins alone, and a site's is that within a sphere whose radius is about 0.4 of its atom's shortest bond.", "A label such as V1 counts that element's sites, in the structure's order.", "The values with spin–orbit coupling rest on a further run, with no atom moved and the spins started along c. All the others leave it out.", "Moments that are too large can reverse the polarisation's sign, as they do in iron.", "In our tests, without rVV10, r²SCAN made most magnetic metals' net moments too large, a few by over half. A weak moment can be several times too large, and even a large one may not be real.", "r²SCAN's large moments on V made several metals' volumes over 5% too large in our tests."], "caution": "Some of these results are doubtful; see the notes after them.", "values": {"magnetic_order": "ferrimagnetic", "kind_of_order_is_decided_in_this_method": false, "net_moment_μB_per_formula_unit": 0.09, "magnetisation_T": 0.014, "site_moments_μB": {"V1": 1.6, "V2": -1.42, "Te1": -0.12, "Te2": 0.12}, "spin_polarisation_at_fermi_level_percent": -8, "with_spin_orbit": {"sizes_of_spin_moments_μB": {"V": {"from": 1.43, "to": 1.6}}, "net_spin_moment_μB_per_formula_unit": 0.08}, "without_it_on_the_same_k_points": {"sizes_of_spin_moments_μB": {"V": {"from": 1.42, "to": 1.58}}, "net_spin_moment_μB_per_formula_unit": 0.07}, "list_of_orders": [{"order": "the ground state's order (spins opposed in none of the V1–V1 pairs at 3.65 Å, none at 3.68 Å and all of the V1–V2 pairs at 6.66 Å)", "energy_meV_per_magnetic_atom": -4.9}, {"order": "spins opposed in none of the V1–V1 pairs at 3.65 Å, none at 3.68 Å and half of the V1–V2 pairs at 6.66 Å", "energy_meV_per_magnetic_atom": -1.9}, {"order": "parallel spins", "energy_meV_per_magnetic_atom": 0}, {"order": "spins opposed in all of the V1–V1 pairs at 3.65 Å, half at 3.68 Å and none of the V1–V2 pairs at 6.66 Å", "energy_meV_per_magnetic_atom": 42}]}, "structure": {"cell": {"a": 3.698, "c": 26.074}, "sites": [["V", "2a", 0, 0, 0], ["V", "2b", 0, 0, 0.25], ["Te", "4f", "1/3", "2/3", 0.064], ["Te", "4f", "1/3", "2/3", 0.6854]], "relaxed_in": "r²SCAN+rVV10", "starting_structure": "a guess, made by putting other elements into a known structure and scaling its cell"}, "ground_state": {"method": "r²SCAN+rVV10", "program": "dft", "energy_above_hull_meV_per_atom": 121}, "notes_on_the_results": {"notes": ["Another order lies about as low in the rougher runs, and the net moment is small, so the kind of order isn't decided.", "By their coarse meshes of k-points, the list's energies can be several meV off.", "The polarisation is averaged over about 0.1 eV, and is negative since it favours the minority spin.", "The crystal lies 121 meV per atom above another structure of this formula, one built by analogy with a form of MnTe₂, in space group Pa-3.", "Another structure of this formula, one from the Materials Project in space group P-3m1, lies 17 meV per atom below the crystal.", "Spins are parallel out to 6.40 Å, and opposed in all of the V1–V2 pairs at 6.52 Å and in none of the V1–V1 pairs at 7.40 Å.", "This is the lowest state found from 11 collinear starts. The list's distances and energies, per V, are from rougher runs with fewer k-points, on the structure to which parallel spins first relaxed. With the two compared states relaxed and with the full k-points, this state lies 6.7 meV per V below parallel spins. The list leaves out further states, from +20 up.", "Parallel spins end 0.2 meV per V lower from a later start than from their first one, which may come from another structure, other moments or another filling of the orbitals.", "In its magnetic order, a distortion strains the crystal by up to 1.5% and shifts atoms by up to 0.04 Å, which is averaged out in the structure that is given. Before that averaging, V1 has 6 Te (2 at 2.69 and 4 at 2.72 Å).", "The search for the ground state has two passes, and its times and messages cover both. That descent is used where it ends clearly lower. The competing phases had no such descent, so a magnetic one may have a lower state too, which would raise the crystal against it. Other runs, those with parallel spins too, may have ended in higher fillings of the orbitals with no warning, so the differences between the magnetic orders can be off either way.", "The filling of the orbitals can lower the symmetry, and so split sites and k-points that would be equivalent. The space group, polarity and names of k-points here are those of the structure with any slight distortion averaged out. To within 0.01 Å, the relaxed atoms themselves have the space group P2_1/m."]}}